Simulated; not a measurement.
{"formula": "YAgIn2", "space_group": "I4/mmm", "property": "optical response and colour of a metal", "method": {"name": "r²SCAN", "program": "dft", "known_error": "In our tests on 21 metals, its reflectance near 633 nm missed the measured one by 4 percentage points in the median, but by 19 to 28 in copper, TiN and AuAl₂, and in an earlier test by 38 in VN."}, "notes": ["The spectrum is that of independent particles, without local fields or spin–orbit coupling. The free electrons' damping isn't calculated, but taken as 0.1 eV. The transitions between bands are smeared by 0.1 eV, and their lifetimes, which would smooth peaks and dips, are left out.", "A reflectance is a flat surface's at normal incidence, and the colour is that of its mirror reflection in daylight. They and ε are means over polarisations. The film is free-standing and has that mean ε, and the sunlight is AM1.5G. The sphere is far smaller than the wavelength, and a value for a range is a mean over photon energy.", "r²SCAN puts the filled d bands of Ag too high, so any transitions from them begin too low, in a true metal by some tenths of an eV.", "The lowest plasmon is taken as the first energy at which ε₁ rises through zero with an ε₂ under 2, or under 5 if that zero is sharp. The strongest peak of energy loss can lie far higher. Over 8 eV ε₁ often grazes zero, so the plasmon can be many eV wide, and another zero could have counted. Its energy hasn't been tested against measurement."], "structure": {"cell": {"a": 4.686, "c": 16.754}, "sites": [["Y", "4e", 0, 0, 0.1297], ["Ag", "4d", 0, 0.5, 0.25], ["In", "4c", 0, 0.5, 0], ["In", "4e", 0, 0, 0.3541]], "relaxed_in": "r²SCAN", "starting_structure": "a calculated one from the Alexandria database"}, "values": {"unscreened_plasma_energy_of_free_electrons_eV": 4.66, "least_unscreened_plasma_energy_over_polarisations_eV": 3.6, "polarisation_of_plasmon_and_onset": "across c", "lowest_plasmon_eV": 11.87, "interband_onset_eV": null, "reflectance_percent": {"450 nm": 63, "550 nm": 62, "633 nm": 61, "650 nm": 61}, "permittivity_at_633_nm": {"ε1": -6.3, "ε2": 22}, "interband_ε2": {"0.5 eV": 54, "0.75 eV": 51, "1 eV": 52, "1.25 eV": 46, "1.5 eV": 31, "2 eV": 22, "3 eV": 11, "5 eV": 6.3}, "plasmonic_quality_−ε1/ε2_at_633_nm": 0.29, "colour_CIELAB": {"L*": 83, "a*": 0, "b*": 0, "C*": 1}, "sunlight_absorbed_by_an_opaque_piece_percent": 34, "daylight_through_a_10_nm_film_percent": 21, "width_of_hyperbolic_range_eV": 0.0, "absorption_of_a_small_sphere_in_water_um2_per_um3": {"400 to 700 nm": 15, "700 to 1350 nm": 4.0}, "mean_interband_ε2_from_800_to_2500_nm": 47}, "ground_state": {"method": "r²SCAN", "program": "dft", "energy_above_hull_meV_per_atom": 2, "magnetic_order": "none"}, "notes_on_the_results": {"notes": ["The free electrons' plasma energy is 4.66 eV (5.1 across c and 3.6 along c). The plasmon is given for light polarised across c, where the crystal conducts best. With the transitions between bands, the lowest plasmon lies at 11.87 eV, where that polarisation's ε₁ rises through zero and ε₂, with the free electrons' part, is 0.39.", "For light polarised across c, the ε₂ of the transitions between bands is already over 1 at 0.3 eV, the lowest energy that is looked at, so no onset is given. A clear window, in which it stays under 1 just above the plasmon, is looked for only where the plasmon lies under 5 eV.", "At 633 nm, depending on the polarisation, it reflects 59% across c and 66% along c, a contrast of 6 points by the unrounded values.", "The absorption of a small sphere of it in water has no strong, clear peak between 0.5 and 5 eV, but rises to 91 μm² per μm³ by 5 eV. The sphere's plasmon needs ε₁ near −3.5 and a small ε₂.", "From 0.39 eV to 1.05 eV, ε₁ is negative for one polarisation and positive for another. But to count as hyperbolic it has to be larger in size than ε₂ in both, and no such range is 0.05 eV wide. Within that stretch it comes nearest at 0.72 eV, where ε is −25 + 48i across c and 17 + 76i along c."]}, "run_times": {"this_property": ["r²SCAN single point with independent-particle optics (8 atoms, 400 k-points, 62 empty bands): 17 min on 4 vCPUs (AMD EPYC)."]}}